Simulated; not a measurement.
{"formula": "Na3Sc2InS6", "space_group": "C2/m", "property": "refractive index and optical absorption", "method": {"name": "r²SCAN by independent particles, moved to HSE06's gap, without excitons, local fields, phonons or spin–orbit coupling", "program": "dft", "known_error": "In our tests on 54 crystals with direct gaps over 1.2 eV, it missed the refractive index measured below the gap by 3% on average, while Abbe numbers were about a quarter too high, and absorption near the edge was often only half the measured."}, "notes": ["The onsets share the error of HSE06's gap. In our tests on 150 semiconductors to which it gave 1 to 4 eV, HSE06 missed the measured gap by 0.3 eV on average, and was up to about 1 eV too narrow in ionic ones.", "Coordinates of k are in the reciprocal axes of the conventional cell.", "The remaining notes are on the crystal's structure and ground state.", "The gap in r²SCAN is typically 20 to 30% too narrow, by our tests."], "structure": {"cell": {"a": 6.553, "b": 11.349, "c": 6.95, "beta": 108.32}, "sites": [["Na", "2a", 0, 0, 0], ["Na", "4g", 0, 0.3349, 0], ["Sc", "4h", 0, 0.1669, 0.5], ["In", "2d", 0, 0.5, 0.5], ["S", "4i", 0.2354, 0, 0.7189], ["S", "8j", 0.2418, 0.3313, 0.719]], "relaxed_in": "r²SCAN", "starting_structure": "a calculated one from the Alexandria database"}, "values": {"refractive_index_at_long_wavelengths": 2.34, "electronic_permittivity": 5.49, "refractive_index_at_589_nm": 2.49, "refractive_index_at_589_nm_by_polarisation": {"perpendicular to the ab plane": 2.34, "along b": 2.56, "along a": 2.56}, "birefringence_at_long_wavelengths": 0.163, "birefringence_at_589_nm": 0.227, "abbe_number": 11, "onset_of_direct_absorption_at_1_per_μm_eV": 3.23, "onset_above_band_gap_eV": 0.47, "onset_of_direct_absorption_at_10_per_μm_eV": 3.35, "direct_absorption_at_589_nm_per_μm": 0, "efficiency_of_an_ideal_solar_cell_0.5_μm_thick_by_direct_absorption_percent": 2.3}, "ground_state": {"method": "r²SCAN", "program": "dft", "energy_above_hull_meV_per_atom": 17, "magnetic_order": "none"}, "notes_on_the_results": {"notes": ["Every transition is moved up by 0.64 eV, which makes the least direct gap 3.07 eV, as in HSE06. The band gap in HSE06 is 2.76 eV, and without phonons nothing is absorbed between the two.", "The transition across r²SCAN's least direct gap, at a point near k = (0.25, 1, −0.22), is weak: its Kane energy 2|p|²/m is 0.01 eV, as a mean over polarisations. The first transition at that point whose mean Kane energy is 1 eV or more lies 1.00 eV higher.", "The polarisations' onsets lie close together: their spread, from where one reaches 1 per μm to where all do, is 0.03 eV.", "Up to 10 eV, the mean ε₂, smoothed by 0.1 eV, has 5 peaks, of which the lowest in energy and the most prominent are 3.4 at 3.6 eV, 6.5 at 4.1 eV, 8.4 at 5.9 eV and 7.6 at 7.1 eV.", "Sunlight (AM1.5G) offers 3.4 mA/cm² above the band gap of 2.76 eV, of which a film 500 nm thick on a mirror, with no reflection at its front, absorbs 1.1 by direct transitions. With only the radiative loss of a perfect absorber with that gap, a film's efficiency would be 2.3%. With so indirect a gap a real film also absorbs with a phonon's help, as silicon does, and could be far more efficient."]}, "run_times": {"this_property": ["HSE06 single point with band energies (12 atoms, 36 k-points, bands at 5 k-points): 21 s on 16 vCPUs (Intel Xeon).", "r²SCAN single point with independent-particle optics (12 atoms, 84 k-points, 107 bands, k·p interpolation between the k-points): 78 s on 4 vCPUs (Intel Xeon).", "r²SCAN single point with independent-particle optics (12 atoms, 84 k-points, 1 k-point for the optics, 30 empty bands): 21 s on 4 vCPUs (Intel Xeon).", "Together these used 12 vCPU-minutes."]}}